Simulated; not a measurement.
{"formula": "C4H10ClNO2", "space_group": "P2_1/c", "property": "relaxed structure and formation energy", "method": {"name": "r²SCAN+rVV10", "program": "dft", "known_error": "On molecular and organic crystals with hydrogen in our tests, none with a Hubbard U, it put 14 formation energies 0.1 eV per atom below their measured enthalpies, and made volumes 5% too small, on average. Its competing phases and elements may have used any of our builds. Put on one zero, their energies agreed within 0.13 meV per atom in nine of ten, but about one magnetic run in fifty ended in another state."}, "notes": ["The hull is built from a list of measured and predicted phases of these elements, in the same method. Most of those were relaxed by a learned potential and then loosely by DFT, which in a few left the potential's cell as it was.", "The formation energy leaves out zero-point energy, which matters with so much hydrogen, and in our tests those of compounds rich in N–H bonds lay 0.06 to 0.19 eV per atom below their measured enthalpies.", "The cohesive energy is relative to free atoms, and not to free molecules.", "An organic compound can lie far above the hull and still keep, since its bonds change only over high barriers.", "The groups are judged by their atoms' distances, and leave out bonds to metals.", "A label such as C1 counts that element's sites, in the structure's order.", "The formation energy is relative to graphite, H₂ molecules, O₂ molecules, N₂ molecules and Cl₂ molecules.", "In a crystal of molecules, the gap in r²SCAN+rVV10 was typically 35 to 45% narrower than by G₀W₀ in our tests."], "values": {"formation_energy_eV_per_atom": -0.493, "energy_above_hull_meV_per_atom": 134, "cohesive_energy_eV_per_atom": 4.16, "band_gap_eV": 5.14, "gap_is_direct": false, "least_direct_gap_eV": 5.22, "density_g_per_cm3": 1.47, "volume_Å3_per_atom": 8.74, "magnetic_order": "none", "covalent_groups_of_non_metals_per_formula_unit": {"C4H10NO2": 1}, "dimensions_of_bonding": 0, "is_polar": false, "nearest_neighbours_Å": {"H–N": 1.03, "C–H": 1.09, "C–O": 1.21, "H–Cl": 2.14}, "neighbours": {"C1": "2 O at 1.21 and 1.33 Å (125° apart) and 1 C at 1.50 Å", "C2": "2 H at 1.09 Å (110° apart), 1 O at 1.46 Å and 1 C at 1.51 Å (O–C–C 111°)", "C3": "3 H at 1.09 Å and 1 C at 1.51 Å", "C4": "2 H at 1.09 Å (109° apart), 1 N at 1.47 Å and 1 C at 1.50 Å (N–C–C 110°)", "H1, H2, H3, H4, H5, H6 and H7": "1 C at 1.09 Å", "H8": "1 N at 1.03 Å, facing 1 Cl at 2.29 Å (N–H···Cl 150°)", "H9 and H10": "1 N at 1.03 to 1.04 Å, facing 1 Cl at 2.14 to 2.22 Å (N–H···Cl 147 to 167°)", "O1": "2 C at 1.33 and 1.46 Å (116° apart)", "O2": "1 C at 1.21 Å", "N": "3 H (2 at 1.03 and 1 at 1.04 Å) and 1 C at 1.47 Å", "Cl": "1 H at 2.14 Å"}, "lowest_mixture_of_other_formulas": [{"formula": "H2O", "space_group": "R-3", "share_of_atoms": 0.333, "formation_energy_eV_per_atom": -1.067, "structure_is_from": "the Materials Project"}, {"formula": "NH4Cl", "space_group": "P-43m", "share_of_atoms": 0.333, "formation_energy_eV_per_atom": -0.706, "structure_is_from": "the Materials Project"}, {"formula": "C", "share_of_atoms": 0.194}, {"formula": "CH4", "space_group": "I-43m", "share_of_atoms": 0.139, "formation_energy_eV_per_atom": -0.258, "structure_is_from": "the Materials Project"}], "energy_above_that_mixture_meV_per_atom": 134}, "measured": ["Measured at 123 K: a = 8.965 Å, b = 12.543 Å, c = 5.972 Å and β = 103.63° (He et al., Acta Crystallographica E, 2010; COD 2226800). The relaxed volume is 3.6% smaller. In the measured cell, the relaxed fractional coordinates put every atom but H within 0.08 Å of its measured place, and every H within 0.19 Å. A measured place of H is often rough, above all where it was found with X-rays, which hardly see H and put it too near the atom that it is bonded to.", "Measured: volume 9.54 Å³/atom (150 K, diffraction).", "Measured: volume 9.06 Å³/atom (123 K, diffraction)."], "structure": {"cell": {"a": 8.949, "b": 12.359, "c": 5.864, "beta": 103.98}, "sites": [["C", "4e", 0.1127, 0.1423, 0.2445], ["C", "4e", 0.1504, 0.6612, 0.2533], ["C", "4e", 0.1744, 0.5908, 0.0555], ["C", "4e", 0.2241, 0.0913, 0.1215], ["H", "4e", 0.0702, 0.5868, 0.9129], ["H", "4e", 0.1156, 0.743, 0.1945], ["H", "4e", 0.187, 0.1049, 0.9329], ["H", "4e", 0.2092, 0.5092, 0.1174], ["H", "4e", 0.2318, 0.0044, 0.1542], ["H", "4e", 0.2525, 0.6639, 0.3989], ["H", "4e", 0.2668, 0.6246, -0.0149], ["H", "4e", 0.3774, 0.2221, 0.1981], ["H", "4e", 0.4237, 0.1192, 0.3862], ["H", "4e", 0.4492, 0.1107, 0.1076], ["O", "4e", 0.0315, 0.6158, 0.3583], ["O", "4e", 0.1519, 0.1991, 0.4172], ["N", "4e", 0.3782, 0.1386, 0.2103], ["Cl", "4e", 0.4942, 0.6159, 0.74]], "relaxed_in": "r²SCAN+rVV10", "before_relaxation": {"source": "a measured one from the Crystallography Open Database", "space_group": "P2_1/c", "cell": {"a": 8.965, "b": 12.543, "c": 5.972, "beta": 103.63}, "sites": [["C", "4e", 0.1141, 0.1437, 0.2425], ["C", "4e", 0.1497, 0.6598, 0.2579], ["C", "4e", 0.175, 0.5919, 0.0624], ["C", "4e", 0.2268, 0.0915, 0.1255], ["H", "4e", 0.0809, 0.5904, 0.9392], ["H", "4e", 0.1205, 0.7328, 0.201], ["H", "4e", 0.1944, 0.1035, 0.9571], ["H", "4e", 0.2015, 0.5192, 0.1179], ["H", "4e", 0.2291, 0.0137, 0.1539], ["H", "4e", 0.2464, 0.6646, 0.3786], ["H", "4e", 0.2589, 0.6218, 0.0029], ["H", "4e", 0.3816, 0.2075, 0.203], ["H", "4e", 0.4193, 0.1194, 0.365], ["H", "4e", 0.446, 0.1127, 0.131], ["O", "4e", 0.0288, 0.6149, 0.3571], ["O", "4e", 0.1511, 0.2023, 0.4059], ["N", "4e", 0.3813, 0.1368, 0.2155], ["Cl", "4e", 0.4979, 0.6175, 0.7401]]}}, "notes_on_the_results": {"notes": ["DFT reaches this structure both by itself and after a learned potential has taken the relaxation's first steps. No distortion of lower symmetry was looked for, except any that an order of spins or orbitals brings, so the crystal may be unstable against one.", "The strongest bonds, judged by their lengths, form separate C₄H₁₀O₂N groups and single Cl atoms, and the shortest contact between those is H–Cl at 2.14 Å. Between atoms other than H it is C–O at 2.82 Å.", "Another structure of this formula, a measured one (COD 2233922) in space group P2_1/c too, made of separate Cl and C₄H₁₀O₂N groups whose atoms are bonded differently, lies 4 meV per atom below the crystal, which counts as a tie, and its volume is about 2% larger.", "No moments survive from a start with parallel spins.", "The band gap is indirect, from the zone-boundary point k = (0.5, 0, 0) to a point near k = (0.05, 0.06, 0.46). The least direct gap lies at a point near k = (0.05, 0, 0.4). Here k is in the reciprocal axes of the conventional cell."]}, "run_times": {"relaxation_and_ground_state": ["The learned potential PET-MAD, first guess at the structure, which DFT may not use (72 atoms): 40 s on 4 vCPUs (AMD EPYC).", "r²SCAN+rVV10 single point, 2 runs (72 atoms, 20 k-points, spin-polarised): 13 to 15 s each on 16 vCPUs (Intel Xeon).", "r²SCAN+rVV10 relaxation, 4 runs (72 atoms): from 9 s (12 k-points, 7 steps) to 46 s (20 k-points, 13 steps) on 16 vCPUs, summing to 2.0 min.", "r²SCAN+rVV10 single point with band energies, 3 runs (72 atoms, 20 k-points): from 11 s (bands at 33 k-points) to 40 s (bands at 72 k-points) on 16 vCPUs, summing to 70 s.", "Together these used 61 vCPU-minutes."]}}